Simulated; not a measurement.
{"formula": "Tl2SrCuCl5", "space_group": "Cmc2_1", "property": "electric field gradients and quadrupole couplings", "method": {"name": "r²SCAN+rVV10", "program": "dft", "known_error": "In our tests on 74 crystals, 83 quadrupole couplings of various elements lay typically 10% from the measured ones, and within 25% four times in five, though small ones can be far off."}, "notes": ["The gradients are for atoms at rest. Vzz is the tensor's principal value of largest size. A coupling is the size of eQVzz/h, for the isotope's tabulated quadrupole moment Q (Stone, IAEA, INDC(NDS)-0833, 2021). A site's number counts its element's sites in the structure's order.", "Spin–orbit coupling is left out, which can move the gradients at and beside Tl. In our tests it moved some heavy elements' by next to nothing, and Bi's in Bi₂Se₃ by over half.", "We haven't compared a gradient at Tl1 and Tl2 with measurement, so the known error doesn't cover it.", "The remaining notes are on the crystal's structure and ground state.", "r²SCAN binds monovalent Cu in halides too weakly against divalent Cu and the metal, by 0.3 to 0.5 eV for each Cu atom in our tests against measurement. So it makes the real CuCl, CuBr and CuI unstable, and halides with less Cu too stable.", "r²SCAN+rVV10 puts Cu's and Ag's filled d levels too high, so such a compound's gap is typically 1 to 2 eV too narrow, and can close.", "With spin–orbit coupling a gap in r²SCAN+rVV10 is usually too narrow, so it needn't be nearer the real one than the gap without."], "values": {"sites": {"Tl1": {"Vzz_1e21_V_per_m2": 6.78, "asymmetry": 0.54}, "Tl2": {"Vzz_1e21_V_per_m2": 6.08, "asymmetry": 0.16}, "Sr": {"Vzz_1e21_V_per_m2": 2.85, "asymmetry": 0.39, "isotope": "87Sr", "quadrupole_coupling_size_MHz": 21.0, "highest_NQR_line_MHz": 3.46}, "Cu": {"Vzz_1e21_V_per_m2": 2.37, "asymmetry": 0.56, "Vzz_axis": "at 89° to its shortest bond (to Cl)", "isotope": "63Cu", "quadrupole_coupling_size_MHz": 12.6, "highest_NQR_line_MHz": 6.62}, "Cl1": {"Vzz_1e21_V_per_m2": 7.88, "asymmetry": 0.2, "isotope": "35Cl", "quadrupole_coupling_size_MHz": 15.6, "highest_NQR_line_MHz": 7.84}, "Cl2": {"Vzz_1e21_V_per_m2": -1.75, "asymmetry": 0.24, "isotope": "35Cl", "quadrupole_coupling_size_MHz": 3.46, "highest_NQR_line_MHz": 1.75}, "Cl3": {"Vzz_1e21_V_per_m2": 4.21, "asymmetry": 0.06, "isotope": "35Cl", "quadrupole_coupling_size_MHz": 8.32, "highest_NQR_line_MHz": 4.16}, "Cl4": {"Vzz_1e21_V_per_m2": -1.41, "asymmetry": 0.65, "isotope": "35Cl", "quadrupole_coupling_size_MHz": 2.79, "highest_NQR_line_MHz": 1.49}, "Cl5": {"Vzz_1e21_V_per_m2": 4.51, "asymmetry": 0.15, "isotope": "35Cl", "quadrupole_coupling_size_MHz": 8.91, "highest_NQR_line_MHz": 4.47}}}, "structure": {"cell": {"a": 4.189, "b": 17.932, "c": 13.051}, "sites": [["Tl", "4a", 0, 0.1077, 0], ["Tl", "4a", 0, 0.1244, 0.3439], ["Sr", "4a", 0, 0.1883, 0.6552], ["Cu", "4a", 0, 0.4525, 0.2736], ["Cl", "4a", 0, 0.0283, 0.6898], ["Cl", "4a", 0, 0.2942, 0.0089], ["Cl", "4a", 0, 0.32, 0.3078], ["Cl", "4a", 0, 0.3469, 0.6698], ["Cl", "4a", 0, 0.4897, 0.9287]], "relaxed_in": "r²SCAN+rVV10", "starting_structure": "a calculated one from the Alexandria database"}, "ground_state": {"method": "r²SCAN+rVV10", "program": "dft", "energy_above_hull_meV_per_atom": 43, "magnetic_order": "none"}, "notes_on_the_results": {"notes": ["By Löwdin's projections, Cu's d orbitals hold 9.88 electrons, and dxy + dx²−y² − (dxz + dyz)/2 − dz² is 0.00, with z along the axis of Vzz. These counts move charge from anions to cations, so they compare only between sites with like neighbours, and to about 0.03 electron. A positive imbalance makes Vzz more positive, but uneven p orbitals, which aren't counted, often outweigh it."]}, "run_times": {"this_property": ["r²SCAN+rVV10 single point with electric field gradients (18 atoms, 96 k-points): 21 s on 16 vCPUs (Intel Xeon).", "r²SCAN+rVV10 single point (18 atoms, 96 k-points): 13 s on 16 vCPUs (AMD EPYC).", "Together these used 9.1 vCPU-minutes."]}}